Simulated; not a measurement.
{"fragment": "Cl", "formula": "Cl", "covered_by": "Si*, 16 in the cell, or 13.7 a nm²", "face": "CoSi(100)", "about": "Part of a network of reactions for the thermal atomic layer deposition of CoSi on itself. The slab was cut from the crystal at rev-vdW-DF2's lattice (a = 4.419 Å), and is 7.5 Å thick, with its lowest 50% of atoms held and Co and Si outermost. In rev-vdW-DF2 it had the lowest surface energy, by only 1 to 3%, of 29 endings of 6 low-index faces that aren't polar, each in its smallest cell, at chemical potentials midway between those of the film's equilibria with its two neighbouring solids. In rev-vdW-DF2's tests of this slab with Cl, CO and an adatom, a finer k-mesh than the energies' moved an energy of adsorption by up to 0.008 eV (0.5%), a wider cell (where the site was the same) by 0.005 eV (0.3%), and more held layers by 0.01 eV (0.7%), where the percentages are of those energies' mean size. The clean slab has no moment in rev-vdW-DF2, but r²SCAN+rVV10 has a magnetic state that is 20 meV an atom lower, which isn't used.", "method": "Plane-wave PAW DFT in our DFT code. rev-vdW-DF2 made the structures and vibrations, from starts that learned potentials proposed, and r²SCAN+rVV10, optB88-vdW and RPBE are single points on those structures. optB88-vdW is close kin to rev-vdW-DF2, so their agreement shows little. RPBE has no dispersion, so it binds large fragments too weakly, to the slab and to each other. A star marks what is adsorbed. Energies are electronic, with no zero-point energy unless they say so. PET-MAD ran with D3 dispersion. The slab is Co48Si48, with its lowest 48 atoms held, in a cell of 1.17 nm² by 25 Å, with a dipole correction. Its k-mesh is 2×2 shifted for structures and 3×3 for energies, which are extrapolated from a Gaussian smearing of 0.2 eV. Each energy had a search for lower electronic states. rev-vdW-DF2's also tested for a magnet, and the other methods have spin only where it found one. In a bond or a structure the slab's atoms are marked (s) and the layer's (l), and z is from the slab's highest atom under the layer alone. Atoms count as bonded within 1.22 times the sum of their covalent radii plus 0.1 Å, and hollows of different stacking aren't told apart. Wavenumbers are with the slab held still, so by the reduced mass the stretch of a bond to one of its atoms is too low, by up to about half where that atom is much the lighter. The layer is held still too, so the stretch of a heavy atom's bond to one of its light atoms can be several times too low. The layer serves as the surface. Its atoms stay near their places in the lowest arrangement found in which all touch the slab, and none of the slab's moves by over about 1.8 Å. Each energy is taken against that layer alone. Whatever the equation names is added to the whole layer. Whether such a layer would form, or last at a process's temperature, isn't tested here.", "the_layer_alone_in_rev-vdW-DF2": {"copies_by_their_bonds": {"Si to 1 Co and 1 Si": 6, "Si to 2 Co and 1 Si": 3, "Si to 1 Co": 2, "Si to 2 Co and 2 Si": 2, "Si to 1 Si": 2, "Si to 2 Co and 3 Si": 1}, "contacts_of_bonding_length_between_copies": {"Si–Si": 22}}, "known_errors": ["Against 9 binding energies of H, O and small molecules on Ru, Rh and Ir, derived from measurements, the mean absolute error was 0.33 eV (29% of the mean size) in rev-vdW-DF2, 0.49 (43%) in r²SCAN+rVV10, 0.33 (29%) in optB88-vdW and 0.29 (25%) in RPBE. In rev-vdW-DF2, all of them were too strong. RPBE's error is mostly that of NH₃ and two alkanes, which it binds too weakly or not at all. In rev-vdW-DF2, 7 differences between them of over 0.2 eV (0.61 on average) were 25% off, and 100% had the right sign. So rev-vdW-DF2 missed our pass mark (0.2 eV and 25%, with differences under 50% off and 85% right in sign). Trends between faces are barely tested. No measured case had a halogen, a precursor or a large ligand, or was on Mo or a compound.", "That check is of clean faces. Among spectators only two values were checked, water's binding among O on Ru and CO's barrier to burning among O on Rh (with 0.44 of a layer, against the measured 0.5), and the mean absolute error was 0.18 eV (20% of the mean size) in rev-vdW-DF2, 0.33 (37%) in r²SCAN+rVV10, 0.18 (21%) in optB88-vdW and 0.27 (30%) in RPBE. These are too few for a pass.", "A lower arrangement may exist. A fragment that is no step's reactant has seldom had such a start.", "Of 161 random states and tops on covered faces, a search twice as long from another seed found one lower by over 0.1 eV for 29 (18%), by 1.12 eV at most, and only a higher one for 25. It found one for 1 of the 2 that had none.", "In 14 random cases with no spin in the narrower cells, VASP's r²SCAN+rVV10 gave the saddles' heights over their two ends within 0.008 eV of this program's on average (1.0% of their mean size), and 0.04 eV at worst."], "search": "The learned potential PET-MAD relaxed 32 starts. Another learned potential relaxed the lowest again, with more starts. DFT relaxed 4 of the proposed structures.", "reaction": "Cl(g) → Cl*", "its_energy_eV": {"covered": {"rev-vdW-DF2": -3.72, "r²SCAN+rVV10": -3.76, "optB88-vdW": -3.73, "RPBE": -3.45, "range": "0.31 eV, 8% of their mean size (0.04 eV without RPBE)", "signs": "agree"}, "clean": {"rev-vdW-DF2": -3.45, "r²SCAN+rVV10": -3.55, "optB88-vdW": -3.41, "RPBE": -3.01}}, "rise_from_the_clean_face_eV": {"rev-vdW-DF2": -0.27, "r²SCAN+rVV10": -0.21, "optB88-vdW": -0.32, "RPBE": -0.44, "range": "0.23 eV, 74% of their mean size (0.11 eV without RPBE)", "signs": "agree"}, "in_rev-vdW-DF2": {"bonded": "Cl to 1 Si", "bonded_on_the_clean_face": "Cl to 1 Co and 1 Si", "bonds_to_the_slab_Å": {"Cl1–Si(l)": [2.1]}, "bader_charge_e": -0.74, "work_function_eV": {"the_layer_alone": 4.54, "with_it": 4.88}, "structure_Å": "Cl1 0.00 0.00 4.80; Si(l) 0.17 0.25 2.73"}, "run_times": ["a search for a fragment's layers with the learned potential PET-MAD (120 atoms): 4,148 s on 16 vCPUs (AMD EPYC).", "anneals by molecular dynamics, and relaxations with a learned potential, and not DFT (112 atoms): 157 s on one shared H100.", "relaxations with a learned potential, and not DFT, 2 runs (112 to 113 atoms): 2 to 4 s each on one shared H100.", "rev-vdW-DF2 relaxation of a slab in our DFT code, 9 runs (112 to 113 atoms): 81 to 323 s each on 16 vCPUs (AMD EPYC, Intel Xeon).", "rev-vdW-DF2 single point on a slab in our DFT code, with a search for lower electronic states, 4 runs (112 to 113 atoms): 29 to 812 s each on 16 vCPUs (AMD EPYC, Intel Xeon).", "a search for a fragment's poses with the learned potential PET-MAD (113 atoms): 89 s on 16 vCPUs (Intel Xeon).", "r²SCAN+rVV10 single point on a slab in our DFT code, with a search for lower electronic states, 2 runs (112 to 113 atoms): 184 to 573 s each on 16 vCPUs (AMD EPYC, Intel Xeon).", "optB88-vdW single point on a slab in our DFT code, with a search for lower electronic states, 2 runs (112 to 113 atoms): 87 to 139 s each on 16 vCPUs (AMD EPYC, Intel Xeon).", "RPBE single point on a slab in our DFT code, with a search for lower electronic states, 2 runs (112 to 113 atoms): 35 to 55 s each on 16 vCPUs (AMD EPYC, Intel Xeon).", "rev-vdW-DF2 force constants of an adsorbate by finite differences in our DFT code (113 atoms): 224 s on 16 vCPUs (Intel Xeon)."]}